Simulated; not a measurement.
{"formula": "La2Cu", "space_group": "Cmcm", "property": "plasma frequency and Fermi velocity", "method": {"name": "r²SCAN", "program": "The DFT code and BoltzTraP2 26.3.1", "known_error": "In our tests on 28 metals, its plasma frequencies missed the measured ones by 13% in the median and were mostly too high, most of all in the magnets Fe and FeSn, at 1.7 and 2.6 times the measured."}, "notes": ["BoltzTraP2 interpolated the bands from 1480 irreducible k-points. The sums over the Fermi surface are at 300 K, without spin–orbit coupling. The plasma frequency is Drude's, unscreened. All electrons are taken to have one mean free path λ, which isn't calculated. Correlations that make electrons heavier are left out."], "caution": "The crystal's structure or ground state is in some doubt; see the notes after the results.", "structure": {"cell": {"a": 3.719, "b": 17.085, "c": 5.38}, "sites": [["La", "4c", 0, 0.0708, 0.25], ["La", "4c", 0, 0.7835, 0.25], ["Cu", "4c", 0, 0.4241, 0.25]], "relaxed_in": "r²SCAN", "starting_structure": "a calculated one from the Alexandria database"}, "values": {"plasma_frequency_eV": 3.66, "rms_fermi_velocity_1e5_m_per_s": 3.51, "resistivity_times_mean_free_path_1e-16_ohm_m2": 14.0, "lowest_plasma_frequency_eV": 2.99, "highest_plasma_frequency_eV": 4.19, "resistivity_times_mean_free_path_along_best_axis_1e-16_ohm_m2": 10.8, "resistivity_times_mean_free_path_along_worst_axis_1e-16_ohm_m2": 19.5}, "ground_state": {"method": "r²SCAN", "program": "dft", "energy_above_hull_meV_per_atom": 71, "magnetic_order": "none"}, "notes_on_the_results": {"notes": ["The plasma frequency is 4.19 eV along c, 3.70 along a and 2.99 along b, with a root mean square of 3.66. On their own k-mesh, these sums have 1.18 states per eV and atom at the Fermi level.", "The resistivity times λ is 10.8 × 10⁻¹⁶ Ω m² along c, 14.1 along a and 19.5 along b, with a harmonic mean of 14.0.", "The remaining notes are on the crystal's structure and ground state.", "The crystal lies 71 meV per atom above another structure of this formula, one built by analogy with a form of La₂Au, in space group Pnma."]}, "run_times": {"this_property": ["r²SCAN single point with band energies (6 atoms, 288 k-points, bands at 96 k-points): 22 s on 4 vCPUs (AMD EPYC).", "r²SCAN single point with band energies, 6 runs (6 atoms, 288 k-points): from 8 s (bands at 320 k-points) to 24 s (bands at 1,480 k-points) on 16 vCPUs (AMD EPYC), summing to 91 s.", "BoltzTraP2, band interpolation and Boltzmann transport, 4 runs (6 atoms, 6 bands): from 3 s (96 irreducible k-points) to 21 s (1,480 irreducible k-points) on 4 vCPUs, summing to 33 s.", "Together these used 28 vCPU-minutes."]}}